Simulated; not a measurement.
{"formula": "Sm2InGe2", "space_group": "P4/mbm", "property": "electron–phonon coupling and superconductivity", "method": {"name": "Harmonic phonons and their coupling to the electrons by linear response in r²SCAN, without spin–orbit coupling, and then the isotropic Eliashberg equations, with an assumed μ* of 0.13, the conventional value (arXiv:cond-mat/9604124), which we take at the phonons' root mean square energy", "program": "our DFT code", "known_error": "In our tests on 39 superconductors it gave 0.3 to 5.5 times the measured transition temperature, and typically 1.3 times, on 20 its λ was typically 1.5 times the value inferred from experiment, and a few metals that hardly superconduct, or don't, got transitions of up to 12 K, but no crystal in those tests has 4f moments."}, "notes": ["The mesh of phonons stands for a supercell 14 Å wide. The electrons' smearing of 0.4 eV, with which the phonons were calculated, can hide a weak charge-density wave. For the sums over the Fermi surface, the phonons and their coupling were interpolated onto a much denser mesh.", "The 4f moments of Sm, which would break the pairs and could remove any transition, are left out.", "Our own script gets the gap at 0 K, which is Δ and not 2Δ, from the isotropic transition by Mitrović's fit, the coherence length from that gap, and the penetration depth from λ and the plasma energy, as means over directions for a crystal without defects.", "The remaining notes are on the crystal's structure and ground state.", "Sm is calculated as trivalent, with its 4f electrons held in the core, so their moment and levels are left out. Its PAW file is pslibrary's, regenerated with an added f projector that was set by agreement with VASP."], "caution": "Some of these results are doubtful; see the notes after them.", "values": {"electron_phonon_coupling_lambda": 0.54, "lambda_by_the_element_that_moves": {"Sm": 0.22, "In": 0.12, "Ge": 0.2}, "three_lowest_branches_share_of_lambda_percent": 20, "most_strongly_coupled_share_of_the_zone_that_gives_half_of_lambda_percent": 46, "superconducting_temperature_without_4f_moments_K": 1.2, "superconducting_temperature_at_other_mu_star_without_4f_moments_K": {"0.10": 1.9, "0.16": 0.66}, "superconducting_temperature_anisotropic_without_4f_moments_K": 1.4, "superconducting_temperature_by_mcmillans_formula_without_4f_moments_K": 1.3, "superconducting_temperature_by_allen_and_dynes_formula_without_4f_moments_K": 1.4, "superconducting_gap_without_4f_moments_meV": 0.18, "gap_spread_without_4f_moments_percent": 64, "london_penetration_depth_without_4f_moments_nm": 70, "coherence_length_without_4f_moments_nm": 400, "sommerfeld_coefficient_with_phonon_enhancement_mJ_per_K2_per_mol_of_formula_units": 7.4, "states_of_both_spins_at_fermi_level_per_eV_per_atom": 0.41, "plasma_energy_eV": 3.5, "root_mean_square_fermi_speed_1e6_m_per_s": 0.52, "coupling_weighted_logarithmic_mean_phonon_energy_meV": 11, "coupling_weighted_root_mean_square_phonon_energy_meV": 14, "lambda_times_mean_square_phonon_energy_meV2": 100, "phonon_energy_below_which_half_of_lambda_lies_meV": 12, "highest_phonon_energy_meV": 28}, "structure": {"cell": {"a": 7.458, "c": 4.288}, "sites": [["Sm", "4g", 0.1795, 0.6795, 0], ["In", "2b", 0, 0, 0.5], ["Ge", "4h", 0.3811, 0.8811, 0.5]], "relaxed_in": "r²SCAN", "starting_structure": "a measured one from the Crystallography Open Database"}, "ground_state": {"method": "r²SCAN", "program": "our DFT code", "energy_above_hull_meV_per_atom": 0, "magnetic_order_without_4f_moments": "none"}, "notes_on_the_results": {"notes": ["The anisotropic transition temperature is from equations that let the gap vary over the Fermi surface, and follow the density of states away from the Fermi level. At a quarter of that temperature, the middle 90% of the states at the Fermi level have gaps of 0.14 to 0.26 meV, a spread of 64% of their mean.", "With an eighth of the points on the mesh for the Fermi surface, λ comes out within 1%, and the transition within 0.1 K. The full mesh's density of states is within 3% of the converged one. The phonons' own mesh wasn't refined. At q = (0.5, 0, 0) and q = (0.5, 0, 0.5) in the reciprocal axes of the cell that is given, where a distortion would double the primitive cell, the phonons are merely interpolated, so an instability there could be missed."]}, "run_times": {"this_property": ["Our DFT code, r²SCAN single point, 2 runs (10 atoms): 8 s (54 k-points) and 43 s (384 k-points) on 4 vCPUs (Intel Xeon).", "Our DFT code, r²SCAN relaxation (10 atoms, 160 k-points, 2 steps): 5 s on 16 vCPUs (AMD EPYC).", "Our DFT code, r²SCAN DFPT electron–phonon coupling with its ground state, Boltzmann resistivity and Eliashberg equations (10 atoms, 64 k-points, 8-point q-mesh, 1,728-point fine k- and q-mesh): 44 min on 60 vCPUs (Intel Xeon).", "Together these used 44 vCPU-hours."]}}